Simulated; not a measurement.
{"formula": "CaMnRuO6", "space_group": "P312", "property": "band gap", "method": {"name": "HSE06, without phonons or spin–orbit coupling", "program": "The DFT code, with its own PAW data", "known_error": "In our tests on 44 magnetic insulators of 3d metals, HSE06 missed the measured gap, mostly an edge of absorption, by 0.7 eV on average, and was usually too wide."}, "notes": ["An atomic sphere holds only a third to three quarters of a 4d or 5d ion's spin.", "The remaining notes are on the crystal's structure and ground state.", "r²SCAN+U can choose the wrong magnetic order, or give one to a crystal that really has none."], "caution": "Some of these results are doubtful; see the notes after them.", "values": {"band_gap_eV": 0.76, "gap_type": null, "least_direct_gap_eV": null, "sizes_of_the_largest_moments_within_atomic_spheres_μB": {"Mn": 2.71, "Ru": 1.17, "O": 0.16}}, "structure": {"cell": {"a": 5.021, "c": 4.993}, "sites": [["Ca", "1a", 0, 0, 0], ["Mn", "1d", "1/3", "2/3", 0.5], ["Ru", "1f", "2/3", "1/3", 0.5], ["O", "6l", 0.0036, 0.3747, 0.7088]], "relaxed_in": "r²SCAN+U (U = 1.7 eV on Mn)", "starting_structure": "a calculated one from the Alexandria database"}, "ground_state": {"method": "r²SCAN+U", "program": "dft", "energy_above_hull_meV_per_atom": 35, "band_gap_eV": 0.0, "magnetic_order": "ferrimagnetic", "kind_of_order_is_decided_in_this_method": false}, "notes_on_the_results": {"notes": ["By itself the majority spin has a gap of 2.06 eV, and the minority spin one of 0.76.", "The band edges were sought over the whole zone, but the least direct gap wasn't.", "HSE06's state is the lowest that the DFT code found in a search among other orbitals, spin states and valences, in the ground state's cell and magnetic order.", "It lies 14 meV per atom below the state that HSE06 reaches without a search, which has no gap.", "Atoms of O whose moments are alike in size in r²SCAN+U, at about 0.06 μB, have from 0.00 to 0.16 μB in it.", "Its electrons have less symmetry than the structure, which wasn't relaxed in that state.", "A distortion would probably widen the gap.", "The search can miss a lower state, and doesn't try orders of the charges or orbitals that need a larger cell.", "The gap is from a k-mesh of 150 points, and changes by under 1% on one of 392.", "HSE06 can hold up moments and open a false gap in a compound of a 4d or 5d metal that is really a metal, as many ruthenates and molybdates are.", "The structure was relaxed as a metal's, since r²SCAN+U leaves it no gap.", "The remaining notes are on the crystal's structure and ground state.", "The magnetic order is undecided, since the lowest states are too close to rank with confidence.", "The Ru ions lie on a symmetry axis and, by a rough count from the net moment, may have their d level partly filled. Uniform strains that split it led to no clearly lower state, but no run started from a Jahn–Teller distortion that alternates from ion to ion. So r²SCAN+U could have missed a gap that needs such a distortion, or an order of the orbitals or charges.", "The crystal comes out as a metal with its U, which suits insulators: a U favours moments, and an order of charges or orbitals that would open a gap can be missed.", "The ground state leaves out spin–orbit coupling, which is strong on Ru, and can change or remove the moments, and with them the order and any gap."]}, "run_times": {"this_property": ["HSE06 single point (9 atoms, 150 k-points, spin-polarised): 59 s on 16 vCPUs (Intel Xeon).", "HSE06 search for a lower state of the electrons (9 atoms, 150 k-points, spin-polarised): 15 min on 16 vCPUs (Intel Xeon).", "HSE06 single point with a search for the band edges (9 atoms, 150 k-points, spin-polarised): 74 s on 16 vCPUs (Intel Xeon).", "HSE06 single point with a search for the band edges, on a denser k-mesh (9 atoms, 392 k-points, spin-polarised): 3.6 min on 16 vCPUs (Intel Xeon).", "Together these used 5.6 vCPU-hours."]}}